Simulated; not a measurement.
{"formula": "MgAl2O4", "space_group": "Fd-3m", "property": "a dopant's or impurity's charge states, levels and formation energy", "of": {"defect": "interstitial Zn"}, "series": ["Guests between the atoms in MgAl2O4 (Fd-3m)", "Zn between the atoms in different crystals"], "results": {"r²SCAN": {"method": {"name": "r²SCAN supercell at one k-point, searched from several starting structures in PBEsol, with more supplied afterwards, corrected for its size, and set against HSE06's band edges, with the energies of the states that are stable or nearly so from a larger supercell of 182 atoms", "program": "VASP 6.6.1 for the supercells and the alignment of the band edges, and our DFT code for the host's permittivities, gap in HSE06 and competing phases, with our own scripts for the search, the relaxations and the size correction", "known_error": "As it's run here, against 10 measured levels of interstitials (all in Si or Ge), this method was 0.08 eV off on average, or 7% of the gap (18% at worst), where guessing mid-gap is 27% off. Any that it didn't find in the gap (2) count as at its edge. That passed our mark. The tests of the method as it's run here weren't blind: the calculation, and our rules for which values count, were refined after results on those cases had been seen, though nothing was fitted to them. Formation energies were checked only for 8 interstitial 3d metals in Si, and were 0.43 eV (16%) from measured ones on average, and mostly too low.", "formation_energies": "They are VASP's, all lowered by 0.10 eV, which is our DFT code's difference from it on single points at a charge of +2, each with its own elements. That is because VASP's PAW files here are lighter."}, "values": {"host_band_gap_in_HSE06_eV": 7.18, "stable_charges": [2, 0, -2], "transition_levels": [{"charges": "+2/0", "above_valence_band_eV": 6.33, "below_conduction_band_eV": 0.85}, {"charges": "0/-2", "above_valence_band_eV": 7.01, "below_conduction_band_eV": 0.18}], "formation_energy_with_fermi_level_at_valence_band_top_eV": {"+2": -3.87, "+1": 2.72, "0": 8.8, "-1": 16.0, "-2": 22.81}, "formation_energy_with_fermi_level_in_mid_gap_eV": 3.32, "growth_for_these_energies": {"favours_the_defect": "most", "chemical_potentials_from_elements_at_0_K_eV": {"Zn": 0.0}, "in_equilibrium_with": ["elemental Zn"]}, "capture_of_a_carrier": {"charge_before": 0, "captures": "hole", "zero_phonon_line_eV": 6.08, "relaxation_energy_eV": 2.04, "mean_phonon_energy_meV": 58, "huang_rhys_factor": null, "classical_barrier_to_nonradiative_capture_eV": 1.99, "emission_peak_if_radiative_eV": 4.03, "emission_width_at_300_K_eV": 0.9}}, "bader_charges": {"method": "Bader's partition of r²SCAN's density in our DFT code, on VASP's structures and spins, in units of e. They are usually much smaller than formal charges.", "by_the_cell's_charge": {"+2": {"guest": 1.29, "nearest_neighbours": [{"element": "O", "count": 4, "mean_charge": -1.63, "in_the_perfect_crystal": -1.73}]}, "0": {"guest": 0.02, "nearest_neighbours": [{"element": "O", "count": 2, "mean_charge": -1.66, "in_the_perfect_crystal": -1.73}]}, "−2": {"guest": -0.77, "nearest_neighbours": [{"element": "Mg", "count": 1, "mean_charge": 1.73, "in_the_perfect_crystal": 1.75}, {"element": "Al", "count": 2, "mean_charge": 2.13, "in_the_perfect_crystal": 2.59}, {"element": "O", "count": 2, "mean_charge": -1.62, "in_the_perfect_crystal": -1.73}]}}}, "second_code": {"method": "Our DFT code repeated the stable states in r²SCAN as single points on VASP's structures and spins, with its own PAW files and its own energies of the elements. It then searched each for a lower electronic state, with the spin free and the atoms held. The structures, the band edges, any change in a larger supercell and any hydrogen-like estimate are taken from the first calculation, so those aren't checked.", "levels_above_valence_band": {"(+2/0)": {"VASP_eV": 6.33, "dft_eV": 6.34, "difference_as_percent_of_the_gap": 0.1}, "(0/−2)": {"VASP_eV": 7.01, "dft_eV": 6.99, "difference_as_percent_of_the_gap": -0.3}}, "formation_energy_from_the_elements_in_mid_gap": {"VASP_eV": 3.42, "dft_eV": 3.32, "difference_as_percent": -2.9}, "search_by_charge": {"+2": "It found no state more than 0.05 eV lower.", "0": "It found no state more than 0.05 eV lower.", "−2": "It found no state more than 0.05 eV lower."}}, "g0w0": {"method": "Our DFT code ran G₀W₀ from r²SCAN, without spin–orbit coupling, on the host's own cell, with a k-mesh of 3×3×3, and on the defect's closed shells, with the supercell's 84 sites and one k-point. A closed shell's quasiparticle gives the level with the atoms held, and our own code corrects that for the cell's size, taking its charge as a point. VASP's energy of the relaxation that follows is added where an electron leaves, and subtracted where one arrives. A level that takes several electrons at once is the mean of its steps. These levels weren't converged in the cell's size or checked against measurements, and a d or f level can depend strongly on the functional from which G₀W₀ starts.", "host's_gap_eV": 8.76, "levels": {"(+2/0)": {"r²SCAN's_level_as_percent_of_HSE06's_gap": 88, "G₀W₀'s_level_above_its_valence_band_eV": 7.25, "as_percent_of_its_gap": 83, "steps": [{"from_charge": 2, "to_charge": 1, "G₀W₀'s_level_with_the_atoms_held_eV": 8.43, "r²SCAN's_relaxation_energy_eV": 0.61, "change_in_a_larger_supercell_eV": -0.16}, {"from_charge": 0, "to_charge": 1, "G₀W₀'s_level_with_the_atoms_held_eV": 4.71, "r²SCAN's_relaxation_energy_eV": 2.04, "change_in_a_larger_supercell_eV": 0.08}]}, "(0/−2)": {"r²SCAN's_level_as_percent_of_HSE06's_gap": 98, "G₀W₀'s_level_above_its_valence_band_eV": 7.93, "as_percent_of_its_gap": 91, "steps": [{"from_charge": 0, "to_charge": -1, "G₀W₀'s_level_with_the_atoms_held_eV": 9.29, "r²SCAN's_relaxation_energy_eV": 0.98}, {"from_charge": -2, "to_charge": -1, "G₀W₀'s_level_with_the_atoms_held_eV": 5.86, "r²SCAN's_relaxation_energy_eV": 1.77, "change_in_a_larger_supercell_eV": -0.08}]}}}}, "HSE06": {"method": {"name": "HSE06 supercell at one k-point, with the atoms relaxed from where r²SCAN left them after a search in PBEsol, and from the structures that were supplied afterwards, and corrected for its size, with r²SCAN's changes of energy in a larger supercell of 182 atoms", "program": "Our DFT code, after the semilocal runs in VASP 6.6.1, with our own scripts for the search, the relaxations and the size correction", "known_error": "As it's run here, against 9 measured levels of interstitials (all in Si or Ge), this method was 0.13 eV off on average, or 12% of the gap (28% at worst), where guessing mid-gap is 26% off. Any that it didn't find in the gap (2) count as at its edge. That missed our pass mark, since it lacked over a fifth of the levels. It gave no value for 1 more. The tests of the method as it's run here weren't blind: the calculation, and our rules for which values count, were refined after results on those cases had been seen, though nothing was fitted to them."}, "values": {"host_band_gap_eV": 7.18, "stable_charges": [2, 0, -2], "transition_levels": [{"charges": "+2/0", "above_valence_band_eV": 6.31, "below_conduction_band_eV": 0.87}, {"charges": "0/-2", "above_valence_band_eV": 6.95, "below_conduction_band_eV": 0.23}]}}, "DD-RSH-CAM": {"method": {"name": "DD-RSH-CAM supercell at one k-point, with the atoms relaxed from where r²SCAN left them after a search in PBEsol, and from the structures that were supplied afterwards, and corrected for its size, with r²SCAN's changes of energy in a larger supercell of 182 atoms", "program": "Our DFT code, after the semilocal runs in VASP 6.6.1, with our own scripts for the search, the relaxations and the size correction", "known_error": "As it's run here, against 9 measured levels of interstitials (all in Si or Ge), this method was 0.23 eV off on average, or 20% of the gap (54% at worst), and mostly too high, where guessing mid-gap is 26% off. Any that it didn't find in the gap (2) count as at its edge. That missed our pass mark, since it lacked over a fifth of the levels. It gave no value for 1 more. The tests of the method as it's run here weren't blind: the calculation, and our rules for which values count, were refined after results on those cases had been seen, though nothing was fitted to them."}, "values": {"host_band_gap_eV": 9.23, "stable_charges": [2, 0, -2], "transition_levels": [{"charges": "+2/0", "above_valence_band_eV": 7.91, "below_conduction_band_eV": 1.33}, {"charges": "0/-2", "above_valence_band_eV": 8.43, "below_conduction_band_eV": 0.81}]}}}, "formation_energy_from_the_elements_in_mid_gap": {"about": "The guest comes from its element at 0 K, and any atom that it replaces returns to its own, so no compound limits their chemical potentials. The Fermi level is in the middle of HSE06's gap, and each method has its own lowest charge there. The elements have r²SCAN's structures and magnetic orders in each method, but for weak moments and moves worth under 0.05 eV, and any change that r²SCAN found in a larger supercell is added in each. Unless it's noted otherwise, the r²SCAN and rev-vdW-DF2 values are VASP's, shifted by our DFT code's difference from it on single points in r²SCAN. The HSE06 value comes from the same code and supercells as its levels, with no dispersion forces. The rev-vdW-DF2 value comes from single points in VASP on r²SCAN's structures and spins, at each charge within 0.5 eV of the lowest in r²SCAN. HSE06's and rev-vdW-DF2's formation energies haven't been checked against measurements.", "r²SCAN": {"program": "VASP, shifted towards our DFT code", "charge": 2, "energy_eV": 3.32}, "HSE06": {"program": "our DFT code", "charge": 2, "energy_eV": 3.45, "by_charge_with_fermi_level_at_valence_band_top_eV": {"+2": -3.73, "0": 8.89, "−2": 22.8}}, "rev-vdW-DF2": {"program": "VASP, shifted towards our DFT code", "charge": 2, "energy_eV": 3.49}, "agreement": {"on_the_sign": "they agree", "spread_eV": 0.17, "spread_as_percent_of_the_mean_size": 5}}, "explaining_quantities": {"about": "These are for the first supercell, and the charges that came out stable, except those whose energy is only an estimate. Each functional relaxes from the last one's structure, and stops once it's predicted to gain under 8 meV more (16 in r²SCAN, after its first step), so distances may be a few hundredths of an Å off its own minimum, or still the last one's. One k-point can split bonds that should be equal, by as much as 6% for a soft centre in a narrow gap, and so a splitting of that size doesn't show a real distortion. A guest's move off its site may be false too. Orbitals are Kohn–Sham ones at the supercell's one k-point, which misses the band edges, and count from that functional's own valence-band top with no correction for the cell's charge, so they aren't transition levels. The nearest atoms needn't all be bonded.", "host_band_edges_on_r²SCAN's_structure_with_the_mean_potentials_aligned": {"r²SCAN": {"valence_band_top_eV": 0.0, "conduction_band_bottom_eV": 6.2}, "HSE06": {"valence_band_top_eV": -0.86, "conduction_band_bottom_eV": 6.32}}, "host_static_permittivity_in_r²SCAN_principal_values": [8.0, 8.0, 8.0], "r²SCAN": {"moments_and_shares": "within VASP's atomic spheres", "by_charge": {"+2": {"nearest_atoms_Å": {"O": [1.8, 1.98, 2.01, 2.01]}, "largest_move_of_a_host_atom_Å": 2.05, "the_cell's_moment_μB": 0, "highest_filled_orbital": {"eV": 0.11, "percent_on_the_guest": 5}, "lowest_empty_orbital": {"eV": 6.69, "percent_on_the_guest": 14}}, "0": {"nearest_atoms_Å": {"O": [1.88, 2.15], "Al": [2.35], "Mg": [2.46]}, "largest_move_of_a_host_atom_Å": 1.35, "the_cell's_moment_μB": 0, "highest_filled_orbital": {"eV": 4.15, "percent_on_the_guest": 40}, "lowest_empty_orbital": {"eV": 6.76, "percent_on_the_guest": 22}}, "-2": {"nearest_atoms_Å": {"O": [2.02, 2.05], "Al": [2.22], "Mg": [2.4]}, "largest_move_of_a_host_atom_Å": 1.34, "the_cell's_moment_μB": 0, "highest_filled_orbital": {"eV": 4.29, "percent_on_the_guest": 30}, "lowest_empty_orbital": {"eV": 6.91, "percent_on_the_guest": 14}}}}, "HSE06": {"moments_and_shares": "Hirshfeld's and Voronoi's, in our DFT code", "by_charge": {"+2": {"nearest_atoms_Å": {"O": [1.8, 1.98, 2.01, 2.01]}, "largest_move_of_a_host_atom_Å": 2.06, "the_cell's_moment_μB": 0, "highest_filled_orbital": {"eV": 0.1, "percent_on_the_guest": 2}, "lowest_empty_orbital": {"eV": 7.76, "percent_on_the_guest": 8}}, "0": {"nearest_atoms_Å": {"O": [1.88, 2.14], "Al": [2.37], "Mg": [2.46]}, "largest_move_of_a_host_atom_Å": 1.36, "the_cell's_moment_μB": 0, "highest_filled_orbital": {"eV": 4.54, "percent_on_the_guest": 33}, "lowest_empty_orbital": {"eV": 7.78, "percent_on_the_guest": 13}}, "-2": {"nearest_atoms_Å": {"O": [2.02, 2.03], "Al": [2.22, 2.25], "Mg": [2.41]}, "largest_move_of_a_host_atom_Å": 1.35, "the_cell's_moment_μB": 0, "highest_filled_orbital": {"eV": 4.74, "percent_on_the_guest": 23}, "lowest_empty_orbital": {"eV": 7.93, "percent_on_the_guest": 9}}}}, "DD-RSH-CAM": {"moments_and_shares": "Hirshfeld's and Voronoi's, in our DFT code", "by_charge": {"+2": {"nearest_atoms_Å": {"O": [1.8, 1.98, 2.01, 2.01]}, "the_cell's_moment_μB": 0, "highest_filled_orbital": {"eV": 0.07, "percent_on_the_guest": 2}, "lowest_empty_orbital": {"eV": 9.92, "percent_on_the_guest": 6}}, "0": {"nearest_atoms_Å": {"O": [1.87, 2.15], "Al": [2.38], "Mg": [2.46]}, "largest_move_of_a_host_atom_Å": 1.39, "the_cell's_moment_μB": 0, "highest_filled_orbital": {"eV": 5.17, "percent_on_the_guest": 34}, "lowest_empty_orbital": {"eV": 9.95, "percent_on_the_guest": 10}}, "-2": {"nearest_atoms_Å": {"O": [2.02, 2.04], "Al": [2.27], "Mg": [2.42]}, "largest_move_of_a_host_atom_Å": 1.35, "the_cell's_moment_μB": 0, "highest_filled_orbital": {"eV": 5.52, "percent_on_the_guest": 23}, "lowest_empty_orbital": {"eV": 10.09, "percent_on_the_guest": 8}}}}}, "structure": {"host": {"relaxed_in": "r²SCAN", "relaxed_by": "our DFT code", "origin_choice": 2, "cell": {"a": 8.085}, "sites": [["Mg", "8a", 0.125, 0.125, 0.125], ["Al", "16d", 0.5, 0.5, 0.5], ["O", "32e", 0.2636, 0.2636, 0.2636]], "starting_structure": "a measured one from the Crystallography Open Database"}, "defect_in_r²SCAN": {"supercell_vectors_Å": [[-8.085, -4.042, 4.042], [-4.042, 4.042, 8.085], [-4.042, 8.085, -4.042]], "the_16_nearest_atoms_from_the_guest_by_charge_Å": {"+2": [["O", 1.06, -1.08, -0.97], ["O", -1.29, 1.27, -0.8], ["O", -1.28, -0.85, 1.3], ["O", 0.86, 1.24, 1.33], ["Mg", -1.28, 1.26, 1.52], ["Al", 0.9, -0.92, -2.84], ["O", 0.74, 1.03, -2.86], ["O", -1.06, -0.76, -2.86], ["Al", 2.94, -0.92, -0.82], ["Al", 0.89, -2.96, -0.81], ["Al", -1.17, 1.14, -2.77], ["O", 2.98, 1.01, -0.69], ["O", -1.04, -3.02, -0.71], ["O", 3.0, -0.77, 1.1], ["O", 0.74, -3.01, 1.12], ["Al", -1.18, -2.88, 1.15]], "0": [["O", -0.87, -0.82, 1.44], ["O", 0.03, 1.79, -1.19], ["Al", 2.15, -0.43, 0.87], ["Mg", -1.89, 1.39, -0.74], ["O", -2.16, -0.52, -1.19], ["Mg", 1.02, -1.37, -1.97], ["Al", -0.19, -2.45, 0.98], ["O", 2.39, -0.24, -1.13], ["O", -0.21, -2.56, -0.98], ["O", 2.25, 1.55, 0.79], ["Al", 2.17, 1.63, -1.1], ["O", -2.18, 1.77, 1.13], ["Al", -0.16, -0.46, 3.05], ["O", 1.82, -2.34, 1.06], ["O", -0.13, -0.28, -3.16], ["Mg", 0.94, 2.51, 1.89]], "-2": [["O", 1.14, -1.45, -0.83], ["O", -1.43, -0.87, 1.18], ["Al", 1.33, -1.01, 1.47], ["Al", 0.96, 1.72, -1.05], ["Mg", -2.36, 0.4, -0.09], ["O", -1.81, 1.72, -1.39], ["O", 1.48, 2.37, 0.6], ["Mg", -0.29, -1.95, -2.13], ["Mg", -0.04, 2.26, 1.83], ["O", 2.71, 1.0, -1.0], ["O", 0.64, -2.69, 1.36], ["Al", 2.73, 1.14, 0.98], ["O", -1.39, -2.73, -0.74], ["Al", 2.87, -0.89, -1.07], ["Al", -1.29, -2.71, 1.09], ["O", 3.05, -0.81, 0.91]]}}}, "notes": {"on all the methods": ["Charges from +2 to −2 were calculated, in a supercell of 84 atoms whose images lie 9.9 Å apart. There, at one mean-value k-point, away from Γ, VASP relaxed 136 defect structures with PBEsol, and then, with r²SCAN, the best at each charge that the defect held. A relaxation stops, often at its first step in the second functional, once it is predicted to gain under 4 meV more in the first or 8 meV in the second (16 after its first step), and that gain is counted. One that runs out of steps may have up to 50 meV left. The size correction (after Kumagai and Oba) uses a static permittivity of 8.0. Of the structures in PBEsol, 104 began from random places, at charges of +2, +1, 0, −1 and −2, and 13 of these came to no usable end. An earlier best structure at each such charge was also relaxed further in PBEsol, towards a tolerance of 0.2 meV. Where PBEsol left other forms near the best there, the lowest few were relaxed in r²SCAN too. Last, five in PBEsol began from the best structure of a nearby charge. That stage, with its finds carried to nearby charges, lowered the first supercell's own state by 0.32 eV at 0 and 0.22 eV at −1. Since the first supercell's size can decide between close structures, two more of them, at charges of 0 and −2, were relaxed in r²SCAN in a larger one too. No clearly lower state came of that. After all that, one more structure was supplied, since other runs of ours suggested a lower state or a further stable charge. At +2 there was one that we had reached by relaxations, at this charge or others, from a starting structure with the guest in a host atom's place and that atom beside it. That one was relaxed in r²SCAN in the first supercell and, if it was sound there, in the larger one, which decides. That lowered r²SCAN's own state by 0.48 eV at +2. Each form that we had reached so was also tried in PBEsol at any nearby charge where it seemed promising, and only the best were supplied.", "But for what was supplied, only its likeliest places and some random ones were calculated, so a lower one may have been missed.", "A guest that takes a host atom's site, and leaves that atom between the others, can count as this defect too, but the search often misses such forms. The values aren't compared with those of the two as separate defects, which may cost less.", "At a charge of +2 it has in effect taken one Mg's site in the first supercell, so the atom without a site is the host's.", "Only the nearest neighbours are listed, so longer bonds may be left out.", "Every value leaves out spin–orbit coupling, which in r²SCAN hardly changes the host's gap.", "The host was relaxed with its symmetry kept. On a coarser k-mesh that both codes took, VASP's gap with the supercell's PAW files differs from our DFT code's in HSE06 by −0.018 eV (−0.3%), and in DD-RSH-CAM by −0.079 eV (−0.9%). The conduction-band bottom is set by our DFT code's gap, so depths below it from VASP's cells would change by as much against VASP's own.", "DD-RSH-CAM's share of exact exchange comes from the electronic permittivity in r²SCAN, and wasn't made self-consistent. Fitted to the screening in the random-phase approximation on r²SCAN's bands, its inverse range is 1.50 Å⁻¹.", "The search can still miss a lower structure. In 91 settled defects of a random sample, twelve further random starting structures at each charge that they held lowered the least energy at some Fermi level by over 0.1 eV in 11, in r²SCAN's first supercell. The median of those falls was 0.4 eV (17% of the gap), and the largest 1.9 eV. Counting unstable charges too, 27 of 424 states fell by over 0.1 eV. This record's search had one more round than was tested there, and how often that still misses a structure wasn't measured.", "At a charge of 0 and −1, the search's last stage replaced its earlier state, for a gain of under 0.5 eV. That earlier state could still be the lower in a larger supercell or a hybrid.", "To scale any error here, 0.1 eV is 1.4% of this crystal's gap in HSE06. The tests and other runs of ours that the methods' notes cite mostly used earlier builds of the programs."], "on r²SCAN": ["Aligned by the mean electrostatic potential, HSE06's valence-band top lies 0.86 eV below r²SCAN's, and its conduction-band bottom 0.11 eV above r²SCAN's, whose gap is 6.20 eV with the supercell's settings. Unless it is said below, a deep level stays put while those edges move, so its depth changes by that edge's shift.", "With r²SCAN, VASP also relaxed the states that are stable or nearly so in a larger supercell, of 182 atoms whose images lie 12.8 Å apart, and corrected them likewise. That changed their energies by +0.11 eV at +2, −0.05 eV at +1, +0.03 eV at 0, +0.03 eV at −1 and −0.05 eV at −2. The results include those changes, while the structures and the relaxation that follows a capture are the first cell's. Any other charge takes the change of the nearest one that was repeated. Counting from the valence-band top, the first cell alone gave (+2/0) at 6.37 eV; (0/−2) at 7.04 eV. A still larger cell might move the formation energy by up to as much again, either way.", "The level (+2/0) takes more than one electron at once (negative U), and there the charge +1 lies 0.25 eV higher. The level (0/−2) takes more than one electron at once (negative U), and there the charge −1 lies 0.20 eV higher.", "At a charge of +2, it has 4 O at 1.80 to 2.01 Å, and one Mg atom has moved 2.1 Å away from it. At a charge of 0, it has 2 O at 1.88 to 2.15 Å, and one Mg atom has moved 1.3 Å away from it. At a charge of −2, it has 2 O at 2.03 Å, 2 Al at 2.23 Å and 1 Mg at 2.40 Å, and one O atom has moved 1.3 Å away from it.", "At a charge of 0 the defect can capture a hole from the valence-band top, which frees 6.08 eV. The atoms then move, by 7.6 amu^½ Å in mass-weighted distance, and give 2.04 eV to phonons, so the emission peaks at 4.03 eV. Of that relaxation, 0.49 eV is the correction for the cell's size, mostly for the ions' polarisation beyond it. The motion and its forces are only those within the cell. By the forces that set off that motion, the phonons' mean energy is 58 meV. That makes the band 0.81 eV wide at half its height in the cold, and 0.90 eV at 300 K. The two states' parabolas cross 2.0 eV up, which is the classical barrier to capture without light. Any error in HSE06's gap passes into these energies. This capture is at the level (+1/0), 6.08 eV above the valence-band top and 1.11 eV below the conduction-band bottom. That isn't among the levels above, since the state at a charge of +1 misses being stable by 0.25 eV where it comes nearest. In that state, with one unpaired electron and 45% of the atoms' spin on one Zn, it has 3 O at 1.85 to 2.12 Å, and one Mg atom has moved 1.4 Å away from it. Stiff modes rule the phonons' mean energy, and far softer ones the atoms' motion, so that Huang–Rhys factor can't be trusted. The hole is taken from its band's edge, though by this method it first traps itself in this crystal, by 0.67 eV, which would lower the zero-phonon line by as much. In our tests of an earlier version of this method in GaN, emission peaks were 0.15 to 0.9 eV too low, or 4 to 26% of its gap.", "That near the conduction-band bottom, and at so high a charge, (0/−2) may not lie in the gap at all, given the error of the correction for the cell's size.", "With the Fermi level less than 1.93 eV above the valence-band top its energy is below zero, so it would form until it had pushed the Fermi level back.", "HSE06 often makes so wide a gap too narrow, by a few tenths of an eV or, in the widest, by over 2 eV, so levels may lie further from one edge or both than is given, and one just inside the true gap may be missed. The edges' error also passes into the formation energies of charged states, and of those with a shallow or localised carrier.", "The chemical potentials rest on energies at 0 K in r²SCAN, by our DFT code, of the elements, the host and any competing phases, each relaxed within its symmetry and searched for lower magnetic states in small cells. Those phases were picked from lists of known and predicted crystals by earlier calculations and learned potentials' estimates, so one may have been missed. Unmeasured cells that seem to be only the host with a little of the guest weren't counted."], "on HSE06": ["Our DFT code then relaxed the perfect cell and six of the defect's structures in HSE06, on the same lattice. The perfect cell's atoms hardly moved. The valence-band top and the gap of 7.18 eV are HSE06's by our DFT code for the crystal's own cell, whose atoms were relaxed likewise, but on a k-mesh and with its symmetry kept. That hardly changed the gap.", "At each structure's end our DFT code searched for a lower electronic state, with the net spin free. The atoms were held in that search, so it can miss a state that is lower only once they have moved. For the states that count it found none more than 0.03 eV lower.", "Last, this hybrid relaxed the defect straight from each supplied structure. At +2 that gave the state that counts, whose gain on relaxing is from there.", "With r²SCAN, VASP also relaxed the states that are stable or nearly so in a larger supercell, of 182 atoms whose images lie 12.8 Å apart, and corrected them likewise. That changed their energies by +0.11 eV at +2, −0.05 eV at +1, +0.03 eV at 0, +0.03 eV at −1 and −0.05 eV at −2. HSE06 wasn't run in that cell, and its energies at those charges are given the same changes. Any other charge takes the change of the nearest one that was repeated.", "As the Fermi level rises through the gap, the defect's charge goes from +2 to 0, then −2. (+2/0) lies 6.31 eV above the valence-band top and 0.87 eV below the conduction-band bottom. It takes more than one electron at once (negative U), and there the charge +1 lies 0.30 eV higher. (0/−2) lies 6.95 eV above the valence-band top and 0.23 eV below the conduction-band bottom. It takes more than one electron at once (negative U), and there the charge −1 lies 0.26 eV higher.", "Counting from the valence-band top, the study from r²SCAN's energies, in the same gap, has (+2/0) at 6.33 eV; (0/−2) at 7.01 eV.", "At a charge of +2, it has 4 O at 1.80 to 2.01 Å, and one Mg atom has moved 2.1 Å away from it. At a charge of 0, it has 2 O at 1.88 to 2.14 Å, and one Mg atom has moved 1.4 Å away from it. At a charge of −2, it has 2 O at 2.03 Å, 2 Al at 2.22 to 2.25 Å and 1 Mg at 2.41 Å, and one O atom has moved 1.4 Å away from it.", "The defect's own relaxation in HSE06 gained 0.01 eV at +2, 0.01 eV at +1, 0.01 eV at 0, 0.02 eV at −1 and 0.02 eV at −2.", "The following capture's numbers are only for information, and aren't settled, since one of its two states isn't counted as stable. At a charge of 0 the defect can capture a hole from the valence-band top, which frees 6.01 eV. Of that relaxation, 0.49 eV is the correction for the cell's size, mostly for the ions' polarisation beyond it. The motion and its forces are only those within the cell. By the forces that set off that motion, the phonons' mean energy is 59 meV, and so the Huang–Rhys factor is 35. That makes the band 0.82 eV wide at half its height in the cold, and 0.91 eV at 300 K. The two states' parabolas cross 1.9 eV up, which is the classical barrier to capture without light. Any error in HSE06's gap passes into these energies. This capture is at the level (+1/0), 6.01 eV above the valence-band top and 1.17 eV below the conduction-band bottom. That isn't among the levels above, since the state at a charge of +1 misses being stable by 0.30 eV where it comes nearest. In that state, with one unpaired electron and 37% of the atoms' spin on one Zn, it has 3 O at 1.84 to 2.12 Å, and one Mg atom has moved 1.4 Å away from it.", "That near the conduction-band bottom, and at so high a charge, (0/−2) may not lie in the gap at all, given the error of the correction for the cell's size.", "HSE06 often makes so wide a gap too narrow, by a few tenths of an eV or, in the widest, by over 2 eV, so levels may lie further from one edge or both than is given, and one just inside the true gap may be missed."], "on DD-RSH-CAM": ["Our DFT code then relaxed the perfect cell and six of the defect's structures in DD-RSH-CAM, on the same lattice. The perfect cell's atoms moved by up to 0.01 Å, which gained 0.05 eV, and the defect's structures were given the same moves beforehand. The valence-band top and the gap of 9.24 eV are DD-RSH-CAM's by our DFT code for the crystal's own cell, whose atoms were relaxed likewise, but on a k-mesh and with its symmetry kept. That narrowed the gap by 0.02 eV. DD-RSH-CAM's share of exact exchange falls from 100% at short range to 34% at long range, which is the inverse of the crystal's electronic permittivity, and is half way between at 0.3 Å.", "At each structure's end our DFT code searched for a lower electronic state, with the net spin free. The atoms were held in that search, so it can miss a state that is lower only once they have moved. For the states that count it found none more than 0.03 eV lower.", "Last, this hybrid relaxed the defect straight from each supplied structure. At +2 that gave the state that counts, whose gain on relaxing is from there.", "With r²SCAN, VASP also relaxed the states that are stable or nearly so in a larger supercell, of 182 atoms whose images lie 12.8 Å apart, and corrected them likewise. That changed their energies by +0.11 eV at +2, −0.05 eV at +1, +0.03 eV at 0, +0.03 eV at −1 and −0.05 eV at −2. DD-RSH-CAM wasn't run in that cell, and its energies at those charges are given the same changes. Any other charge takes the change of the nearest one that was repeated.", "As the Fermi level rises through the gap, the defect's charge goes from +2 to 0, then −2. (+2/0) lies 7.91 eV above the valence-band top and 1.33 eV below the conduction-band bottom. It takes more than one electron at once (negative U), and there the charge +1 lies 0.31 eV higher. (0/−2) lies 8.43 eV above the valence-band top and 0.81 eV below the conduction-band bottom. It takes more than one electron at once (negative U), and there the charge −1 lies 0.14 eV higher.", "Counting from the valence-band top, the study from r²SCAN's energies, in HSE06's gap of 7.2 eV, has (+2/0) at 6.33 eV; (0/−2) at 7.01 eV. That puts (+2/0) 0.85 eV and (0/−2) 0.18 eV below HSE06's conduction-band bottom.", "At a charge of +2, it has 4 O at 1.80 to 2.01 Å, and one Mg atom has moved 2.1 Å away from it. At a charge of 0, it has 2 O at 1.87 to 2.15 Å, and one Mg atom has moved 1.4 Å away from it.", "The defect's own relaxation in DD-RSH-CAM gained 0.02 eV at +2, 0.03 eV at +1, 0.06 eV at 0, 0.06 eV at −1 and 0.07 eV at −2.", "The following capture's numbers are only for information, and aren't settled, since one of its two states isn't counted as stable. At a charge of 0 the defect can capture a hole from the valence-band top, which frees 7.60 eV. Of that relaxation, 0.51 eV is the correction for the cell's size, mostly for the ions' polarisation beyond it. The motion and its forces are only those within the cell. By the forces that set off that motion, the phonons' mean energy is 60 meV, and so the Huang–Rhys factor is 37. That makes the band 0.87 eV wide at half its height in the cold, and 0.95 eV at 300 K. The two states' parabolas cross 3.2 eV up, which is the classical barrier to capture without light. Any error in DD-RSH-CAM's gap passes into these energies. This capture is at the level (+1/0), 7.60 eV above the valence-band top and 1.63 eV below the conduction-band bottom. That isn't among the levels above, since the state at a charge of +1 misses being stable by 0.31 eV where it comes nearest. In that state, with one unpaired electron and 38% of the atoms' spin on one Zn, it has 3 O at 1.84 to 2.12 Å, and one Mg atom has moved 1.4 Å away from it.", "In our tests on oxides of Zn, Cd or main-group metals, DD-RSH-CAM's gap was usually wider than the measured one, in nine of them by 0.7 eV on average. So this gap may be too wide, and levels may lie nearer one edge or both than is given."]}, "run_times": ["HSE06 single point, with a search for lower states, in our DFT code, 2 runs (84 to 85 atoms): 163 to 203 s each on 8 vCPUs (AMD EPYC).", "HSE06 relaxation, with a search for lower states, in our DFT code, 7 runs (84 to 85 atoms): 75 to 1,214 s each on 8 vCPUs (AMD EPYC, Intel Xeon).", "HSE06 band edges of the host in our DFT code (14 atoms): 12 s on 16 vCPUs (AMD EPYC).", "HSE06 relaxation of the host's own cell in our DFT code (14 atoms): 20 s on 8 vCPUs (AMD EPYC).", "HSE06 band edges of the host in our DFT code (14 atoms): 80 s on 8 vCPUs (Intel Xeon).", "DD-RSH-CAM single point, with a search for lower states, in our DFT code, 2 runs (84 to 85 atoms): 335 to 937 s each on 8 vCPUs (AMD EPYC, Intel Xeon).", "DD-RSH-CAM relaxation, with a search for lower states, in our DFT code, 7 runs (84 to 85 atoms): 305 to 2,369 s each on 8 vCPUs (AMD EPYC, Intel Xeon).", "DD-RSH-CAM band edges of the host in our DFT code (14 atoms): 18 s on 16 vCPUs (AMD EPYC).", "DD-RSH-CAM relaxation of the host's own cell in our DFT code (14 atoms): 108 s on 8 vCPUs (Intel Xeon).", "DD-RSH-CAM band edges of the host in our DFT code (14 atoms): 52 s on 8 vCPUs (AMD EPYC).", "HSE06 relaxation, with a search for lower states, in our DFT code (85 atoms): 15 s on one H100.", "DD-RSH-CAM relaxation, with a search for lower states, in our DFT code (85 atoms): 27 s on one H100.", "HSE06 single point of a reference in our DFT code (2 atoms): 28 s on 8 vCPUs (AMD EPYC).", "r²SCAN single point, with a search for lower states, in our DFT code, 4 runs (84 to 85 atoms): 34 to 48 s each on 8 vCPUs (AMD EPYC, AMD EPYC 9755).", "r²SCAN single point of a reference in our DFT code (2 atoms): 6 s on 8 vCPUs (AMD EPYC).", "G₀W₀ of the host in our DFT code (14 atoms): 7 s on 16 vCPUs (AMD EPYC).", "G₀W₀ of a doped supercell in our DFT code, 3 runs (85 atoms): 73 to 319 s each on 16 vCPUs (AMD EPYC 9755, Intel Xeon)."]}